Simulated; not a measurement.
{"formula": "ZrCrB", "space_group": "P4/nmm", "property": "optical response and colour of a metal", "method": {"name": "r²SCAN", "program": "dft", "known_error": "In our tests on 21 metals, its reflectance near 633 nm missed the measured one by 4 percentage points in the median, but by 19 to 28 in copper, TiN and AuAl₂, and in an earlier test by 38 in VN."}, "notes": ["The spectrum is that of independent particles, without local fields or spin–orbit coupling. The free electrons' damping isn't calculated, but taken as 0.1 eV. The transitions between bands are smeared by 0.1 eV, and their lifetimes, which would smooth peaks and dips, are left out.", "A reflectance is a flat surface's at normal incidence, and the colour is that of its mirror reflection in daylight. They and ε are means over polarisations. The film is free-standing and has that mean ε, and the sunlight is AM1.5G. The sphere is far smaller than the wavelength, and a value for a range is a mean over photon energy.", "These are the figures of the magnetic order that is given, and can change much with that order. The plasma energy and colour can be far off if the moments are false.", "The lowest plasmon is taken as the first energy at which ε₁ rises through zero with an ε₂ under 2, or under 5 if that zero is sharp. The strongest peak of energy loss can lie far higher. Over 8 eV ε₁ often grazes zero, so the plasmon can be many eV wide, and another zero could have counted. Its energy hasn't been tested against measurement.", "The remaining notes are on the crystal's structure and ground state.", "r²SCAN puts the magnetic metals Cr, Fe and Co too low in energy beside many of their compounds, so one that has been made can seem unstable, most of all where that element is among its competing phases."], "caution": "The crystal's structure or ground state is in some doubt; see the notes after the results.", "structure": {"origin_choice": 2, "cell": {"a": 3.372, "c": 6.779}, "sites": [["Zr", "2c", 0.25, 0.25, 0.3521], ["Cr", "2a", 0.75, 0.25, 0], ["B", "2c", 0.25, 0.25, 0.7784]], "relaxed_in": "r²SCAN", "starting_structure": "a calculated one from the Alexandria database"}, "values": {"unscreened_plasma_energy_of_free_electrons_eV": 4.19, "least_unscreened_plasma_energy_over_polarisations_eV": 2.82, "polarisation_of_plasmon_and_onset": "across c", "lowest_plasmon_eV": 8.76, "interband_onset_eV": null, "reflectance_percent": {"450 nm": 53, "550 nm": 58, "633 nm": 62, "650 nm": 62}, "permittivity_at_633_nm": {"ε1": -2.9, "ε2": 30}, "interband_ε2": {"0.5 eV": 25, "0.75 eV": 32, "1 eV": 44, "1.25 eV": 39, "1.5 eV": 33, "2 eV": 28, "3 eV": 18, "5 eV": 9.4}, "plasmonic_quality_−ε1/ε2_at_633_nm": 0.1, "colour_CIELAB": {"L*": 81, "a*": 3, "b*": 5, "C*": 5}, "sunlight_absorbed_by_an_opaque_piece_percent": 40, "daylight_through_a_10_nm_film_percent": 19, "width_of_hyperbolic_range_eV": 0.0, "absorption_of_a_small_sphere_in_water_um2_per_um3": {"400 to 700 nm": 13, "700 to 1350 nm": 3.7}, "mean_interband_ε2_from_800_to_2500_nm": 36}, "ground_state": {"method": "r²SCAN", "program": "dft", "energy_above_hull_meV_per_atom": 136, "magnetic_order": "antiferromagnetic", "kind_of_order_is_decided_in_this_method": false}, "notes_on_the_results": {"notes": ["The free electrons' plasma energy is 4.19 eV (4.7 across c and 2.8 along c). The plasmon is given for light polarised across c, where the crystal conducts best. That polarisation's ε₁ first rises through zero at 0.74 eV, but with an ε₂ of 31 that is too damped to count as a plasmon. The lowest zero that is sharp, or has little loss, is the plasmon at 8.76 eV.", "Up to 8 eV, the mean ε₂ of the transitions between bands has local peaks of 44 at 1.1 eV and 12 at 5.6 eV. For light polarised across c, the ε₂ of the transitions between bands is already over 1 at 0.3 eV, the lowest energy that is looked at, so no onset is given. A clear window, in which it stays under 1 just above the plasmon, is looked for only where the plasmon lies under 5 eV.", "At 633 nm, by axis, ε is 2.5 + 31i across c and −14 + 27i along c. Depending on the polarisation, it reflects 59% across c and 69% along c, a contrast of 10 points.", "The absorption of a small sphere of it in water has no strong, clear peak between 0.5 and 5 eV, but rises to 54 μm² per μm³ by 5 eV. The sphere's plasmon needs ε₁ near −3.5 and a small ε₂.", "From 3.25 eV to 5.30 eV, ε₁ is negative for one polarisation and positive for another, and that is the widest of several such stretches. But to count as hyperbolic it has to be larger in size than ε₂ in both, and no such range is 0.05 eV wide. Within that stretch it comes nearest at 4.80 eV, where ε is −2.3 + 8.7i across c and 3.6 + 10i along c.", "The remaining notes are on the crystal's structure and ground state.", "The magnetic order is undecided, since the lowest states are too close to rank with confidence. DFT often gives a metal weak moments that the real one lacks, so this one's may not be real."]}, "run_times": {"this_property": ["r²SCAN single point with independent-particle optics (6 atoms, 1,152 k-points, 75 bands, k·p interpolation between the k-points, spin-polarised): 2.7 min on 4 vCPUs (Intel Xeon)."]}}